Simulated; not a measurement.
{"formula": "In2O3", "space_group": "Pbcn", "property": "point defect", "of": {"defect": "interstitial In"}, "method": {"name": "r²SCAN supercell at one k-point, searched from several starting structures in PBEsol, relaxed in VASP, given its energies by single points in our DFT code, corrected for its size, and set against HSE06's band edges", "program": "VASP 6.6.1 for the supercells' structures, with our DFT code for their energies, our DFT code for the band edges and the permittivity, and pydefect 0.10.1 for the correction", "known_error": "This sort of defect wasn't checked systematically, but donors' levels deeper than 0.1 eV were 0.4 eV from measured ones on average, and anion vacancies' 0.6 eV; formation energies were 0.5 eV off for Schottky and Frenkel pairs, nearly all in halides, and a like calculation of neutral oxygen vacancies was 0.8 eV off. All those tests but the oxygen vacancies' had VASP's energies for the supercells, and not our DFT code's. The cells weren't relaxed again in our DFT code, which would usually change the energies only slightly."}, "notes": ["Charges from +3 to +1 were calculated, in a supercell of 80 atoms whose images lie 11.0 Å apart. There, at one mean-value k-point, away from Γ, VASP relaxed ten defect structures with PBEsol, and then, with r²SCAN, the best at each charge that the defect held. A relaxation stops, often at its first step in the second functional, once it is predicted to gain under 4 meV more in the first or 8 meV in the second, and that gain is counted. One that runs out of steps may have up to 50 meV left. The size correction (after Kumagai and Oba) uses a static permittivity of 12.1 to 15.0 by axis.", "The remaining notes are on the crystal's structure and ground state.", "The gap of an oxide of Zn, Cd, In or tetravalent Sn in r²SCAN is often half the real one."], "caution": "Some of these results are doubtful; see the notes after them.", "structure": {"cell": {"a": 7.974, "b": 5.516, "c": 5.611}, "sites": [["In", "8d", 0.1146, 0.2475, 0.0288], ["O", "4c", 0, 0.9573, 0.25], ["O", "8d", 0.1508, 0.3903, 0.3955]], "relaxed_in": "r²SCAN", "starting_structure": "a calculated one from the Materials Project"}, "values": {"host_band_gap_eV": 2.48, "stable_charges": [3, 2, 1, 0], "further_charges_may_be_stable": true, "transition_levels": [{"charges": "+3/+2", "above_valence_band_eV": 2.35, "below_conduction_band_eV": 0.12, "kind": "shallow donor"}, {"charges": "+2/+1", "above_valence_band_eV": 2.42, "below_conduction_band_eV": 0.06, "kind": "shallow donor"}, {"charges": "+1/0", "above_valence_band_eV": 2.46, "below_conduction_band_eV": 0.01, "kind": "shallow donor"}], "formation_energy_with_fermi_level_at_valence_band_top_eV": {"+3": -3.41, "+2": -1.06, "+1": 1.36, "0": 3.82}, "formation_energy_with_fermi_level_in_mid_gap_eV": 0.3, "growth_for_these_energies": {"favours_the_defect": "most", "chemical_potentials_from_elements_at_0_K_eV": {"In": -0.22}, "in_equilibrium_with": ["solid InO from Alexandria"]}, "opposite_growth": {"chemical_potentials_from_elements_at_0_K_eV": {"In": -2.88}, "in_equilibrium_with": ["O₂ gas at 1000 K and 1 bar"], "adds_to_formation_energy_eV": 2.66}}, "ground_state": {"method": "r²SCAN", "program": "our DFT code", "energy_above_hull_meV_per_atom": 39, "magnetic_order": "none"}, "notes_on_the_results": {"notes": ["Aligned by the mean electrostatic potential, HSE06's valence-band top lies 0.74 eV below r²SCAN's, and its conduction-band bottom 0.15 eV above r²SCAN's, whose gap is 1.59 eV with the supercell's settings. Unless it is said below, a deep level stays put while those edges move, so its depth changes by that edge's shift.", "The formation energies and levels are from single points in our DFT code with r²SCAN, at the same k-point, on the structures that VASP relaxed: the perfect cell's and the defect's at charges of +3 and +1. The elements' energies are our DFT code's too, as the chemical potentials are. The structures, the spins, the orbitals that decide which states count and the band masses are VASP's. So are r²SCAN's own gap and band edges above.", "The level (+3/+2) is shallow: no deeper state of its electron was found by a search that began in PBEsol, and a hydrogen-like model with a calculated band mass of 0.18 free-electron masses binds it by roughly 0.12 eV. The level (+2/+1) is shallow: no deeper state of its electron was found by a search that began in PBEsol, and a hydrogen-like model with a calculated band mass of 0.18 free-electron masses binds it by roughly 0.055 eV. The level (+1/0) is shallow: no supercell had that charge, and a hydrogen-like model with a calculated band mass of 0.18 free-electron masses binds it by roughly 0.014 eV.", "At a charge of +3, it has 5 O at 1.96 to 2.24 Å, and one In atom has moved 1.2 Å away from it.", "From its element at 0 K, whatever else that would form, it costs 0.22 eV less.", "No run was made at a charge of 0, so a deeper state there isn't ruled out. No run was made at a negative charge, since the search stops where PBEsol shows no level of the defect's own for more electrons, so such a state isn't ruled out.", "O₂ is taken as no richer than at 1000 K and 1 bar, and all else is at 0 K. With the Fermi level less than 1.14 eV above the valence-band top its energy is below zero, so it would form until it had pushed the Fermi level back.", "The size correction reaches 2.0 eV, so the energy at a charge of +3 is less sure. Only its likeliest places were calculated, so a lower one may have been missed. Only the nearest neighbours are listed, so longer bonds may be left out. HSE06 often makes so wide a gap too narrow, by a few tenths of an eV or, in the widest, by over 2 eV, so levels may lie further from one edge or both than is given, and one just inside the true gap may be missed. The edges' error also passes into the formation energies of charged states, and of those with a shallow or localised carrier.", "The remaining notes are on the crystal's structure and ground state.", "The crystal lies 39 meV per atom above another structure of this formula, a measured one (COD 2310009) in space group Ia-3."]}, "run_times": {"this_property": ["Our DFT code, r²SCAN single point, 4 runs: from 10 s (20 atoms, 36 k-points) to 57 s (81 atoms, 1 k-point, charged cell) on 4 vCPUs, summing to 2.3 min.", "Our DFT code, HSE06 single point with band energies (20 atoms, 32 k-points, bands at 2 k-points): 2.6 min on 16 vCPUs (Intel Xeon).", "Our DFT code, r²SCAN single point with band energies (20 atoms, 90 k-points, bands at 4 k-points): 10 s on 4 vCPUs (AMD EPYC).", "Our DFT code, r²SCAN DFPT Γ-point phonons, permittivity and Born charges with their ground state (20 atoms, 72 k-points, further k-points of its own for the field's response): 2.3 min on 16 vCPUs (AMD EPYC).", "pydefect, finite-size charge corrections, 12 runs: 1 to 3 s each on 4 vCPUs (AMD EPYC), summing to 25 s.", "Its runs, timed or not, include those on the perfect crystal, and any on an element, but not those behind its hull of competing phases."]}}